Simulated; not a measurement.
{"formula": "Mg5Ag4Ga", "space_group": "P4/mmm", "property": "relaxed structure and formation energy", "method": {"name": "r²SCAN", "program": "dft", "known_error": "On alloys and other crystals with few anions or none in our tests, it missed measured formation enthalpies by 0.05 eV per atom and volumes by 1.5% on average. Its competing phases and elements may have used any of our builds. Put on one zero, their energies agreed within 0.13 meV per atom in nine of ten, but about one magnetic run in fifty ended in another state."}, "notes": ["A learned potential took the relaxation's first steps, and DFT finished it. No distortion of lower symmetry was looked for, except any that an order of spins or orbitals brings, so the crystal may be unstable against one.", "The hull is built from a list of measured and predicted phases of these elements, in the same method. Most of those were relaxed by a learned potential and then loosely by DFT, which in a few left the potential's cell as it was.", "In our tests the cohesive energies of 22 transition metals missed by 0.4 eV per atom on average, and a compound carries its elements' errors in proportion.", "The states at the Fermi level are averaged over about 0.1 eV.", "A label such as Mg1 counts that element's sites, in the structure's order.", "The formation energy is relative to hcp Mg, fcc Ag and α-Ga.", "Our list of phases has no other structure of this formula, so none was compared."], "structure": {"cell": {"a": 3.325, "c": 16.396}, "sites": [["Mg", "1a", 0, 0, 0], ["Mg", "2g", 0, 0, 0.1992], ["Mg", "2g", 0, 0, 0.3985], ["Ag", "2h", 0.5, 0.5, 0.0997], ["Ag", "2h", 0.5, 0.5, 0.2993], ["Ga", "1d", 0.5, 0.5, 0.5]], "relaxed_in": "r²SCAN", "before_relaxation": {"source": "a calculated one from the Alexandria database", "space_group": "P4/mmm", "cell": {"a": 3.404, "c": 16.043}, "sites": [["Mg", "1a", 0, 0, 0], ["Mg", "2g", 0, 0, 0.1997], ["Mg", "2g", 0, 0, 0.3991], ["Ag", "2h", 0.5, 0.5, 0.1], ["Ag", "2h", 0.5, 0.5, 0.3001], ["Ga", "1d", 0.5, 0.5, 0.5]]}}, "values": {"formation_energy_eV_per_atom": -0.193, "energy_above_hull_meV_per_atom": 10, "cohesive_energy_eV_per_atom": 2.48, "band_gap_eV": 0.0, "states_at_fermi_level_per_eV_per_atom": 0.29, "unenhanced_sommerfeld_coefficient_mJ_per_K2_per_mol_of_atoms": 0.69, "density_g_per_cm3": 5.7, "volume_Å3_per_atom": 18.13, "magnetic_order": "none", "dimensions_of_bonding": 3, "is_polar": false, "nearest_neighbours_Å": {"Mg–Ag": 2.86, "Mg–Ga": 2.88}, "neighbours": {"Mg1": "8 Ag at 2.86 Å and 6 Mg (2 at 3.27 and 4 at 3.32 Å)", "Mg2": "8 Ag (4 at 2.86 and 4 at 2.87 Å) and 6 Mg (2 at 3.27 and 4 at 3.32 Å)", "Mg3": "4 Ag at 2.86 Å, 4 Ga at 2.88 Å and 6 Mg (1 at 3.27, 4 at 3.32 and 1 at 3.33 Å)", "Ag1": "8 Mg at 2.86 Å and 6 Ag (2 at 3.27 and 4 at 3.32 Å)", "Ag2": "8 Mg (4 at 2.86 and 4 at 2.87 Å), 5 Ag (1 at 3.27 and 4 at 3.32 Å) and 1 Ga at 3.29 Å", "Ga": "8 Mg at 2.88 Å, 2 Ag at 3.29 Å and 4 Ga at 3.32 Å"}, "lowest_mixture_of_other_formulas": [{"formula": "MgAg", "space_group": "Pm-3m", "share_of_atoms": 0.8, "formation_energy_eV_per_atom": -0.211, "structure_is_from": "the Materials Project"}, {"formula": "MgGa", "space_group": "Cmcm", "share_of_atoms": 0.2, "formation_energy_eV_per_atom": -0.173, "structure_is_by_analogy": true}], "energy_above_that_mixture_meV_per_atom": 10}, "notes_on_the_results": {"notes": ["The relaxed crystal is itself among the listed phases, one from Alexandria.", "No lower state came from starting with parallel spins."]}, "run_times": {"relaxation_and_ground_state": ["The learned potential PET-MAD, first guess at the structure, which DFT may not use (10 atoms): 15 s on 4 vCPUs (AMD EPYC).", "r²SCAN single point, 5 runs (10 atoms): from 10 s (256 k-points, light settings) to 17 s (484 k-points) on 4 vCPUs (AMD EPYC), summing to 70 s.", "r²SCAN relaxation (10 atoms, 256 k-points, 5 steps): 8 s on 16 vCPUs (AMD EPYC).", "r²SCAN single point with band energies (10 atoms, 288 k-points, bands at 141 k-points): 10 s on 16 vCPUs (AMD EPYC).", "Together these used 10 vCPU-minutes."]}}